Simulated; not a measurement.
{"formula": "TlGa3Cl8", "space_group": "C2/m", "property": "orbital make-up of the electronic states", "method": {"name": "r²SCAN+rVV10, with Löwdin's projections of the states", "program": "our DFT code", "known_error": "In our tests on 61 crystals, our DFT code and VASP agreed within 0.05 eV on a centre and 1 point on a share nine times in ten, but another choice of orbitals often changes a share by 10 to 60% of itself, and typically moves a centre by 0.1 eV, or by 0.3 for an early metal's d and 0.7 for a metal's p."}, "notes": ["Our DFT code projects the states on free atoms' orbitals, made orthogonal by Löwdin's method, and our own script averages over energy, so counts and shares are approximate.", "A shell's centre is the mean energy of the middle 80% of its filled states, over all its element's atoms, and its marks are the means around their 10% and 90% points. Its count includes its share of the bonds, so a formally empty shell has one too.", "Energies are from the valence-band top, and states are counted down to −17 eV. A shell may have gaps between its marks, so its centre is a mean and needn't be a level. Weight in a distant band can pull a mark far out, and the centre too.", "The shares of the highest filled and the lowest empty state are means over any states that are degenerate with them. Those within 0.3 eV can differ, since a flatter band nearby can outweigh that state.", "The rest of the states lies in shells that aren't named, such as most elements' outer s, or in no orbital, as between the atoms.", "These states are calculated without spin–orbit coupling, which would split Tl 6p.", "The remaining notes are on the crystal's structure and ground state.", "Without spin–orbit coupling, the gap in r²SCAN+rVV10 of a halide of Tl or Pb is typically about 10% too narrow.", "With spin–orbit coupling a gap in r²SCAN+rVV10 is usually too narrow, so it needn't be nearer the real one than the gap without."], "caution": "The crystal's structure or ground state is in some doubt; see the notes after the results.", "values": {"filled_shells": {"Tl 6s": {"electrons_per_atom": 2.0, "centre_eV": -2.95, "lower_mark_eV": -4.3, "upper_mark_eV": -0.6}, "Tl 6p": {"electrons_per_atom": 0.6, "centre_eV": null, "lower_mark_eV": null, "upper_mark_eV": -1.5}, "Ga 4s": {"electrons_per_atom": 1.2, "centre_eV": -4.58, "lower_mark_eV": -13.4, "upper_mark_eV": -0.1}, "Ga 4p": {"electrons_per_atom": 1.2, "centre_eV": null, "lower_mark_eV": null, "upper_mark_eV": -2.1}, "Cl 3p": {"electrons_per_atom": 5.4, "centre_eV": -1.98, "lower_mark_eV": -4.2, "upper_mark_eV": -0.9}}, "shares_within_0.3_eV_of_the_valence_band_top_percent": {"Cl 3p": 57, "Ga 4s": 39, "Tl 6s": 1, "Ga 4p": 1, "the rest": 1}, "shares_within_0.3_eV_of_the_conduction_band_bottom_percent": {"Ga 4p": 31, "Tl 6p": 23, "Ga 4s": 21, "Cl 3p": 15, "the rest": 10}, "shares_of_the_highest_filled_state_percent": {"Cl 3p": 60, "Ga 4s": 34, "Tl 6s": 5, "the rest": 1}, "shares_of_the_lowest_empty_state_percent": {"Ga 4p": 28, "Tl 6p": 25, "Ga 4s": 23, "Cl 3p": 15, "the rest": 9}}, "structure": {"cell": {"a": 9.829, "b": 7.1, "c": 10.033, "beta": 92.61}, "sites": [["Tl", "2a", 0, 0, 0], ["Ga", "2c", 0, 0, 0.5], ["Ga", "4i", 0.4312, 0, 0.7421], ["Cl", "4i", 0.3097, 0, 0.5554], ["Cl", "4i", 0.3251, 0, 0.9283], ["Cl", "8j", 0.0625, 0.2502, 0.7426]], "relaxed_in": "r²SCAN+rVV10", "starting_structure": "a calculated one from the Alexandria database"}, "ground_state": {"method": "r²SCAN+rVV10", "program": "our DFT code", "energy_above_hull_meV_per_atom": 44, "magnetic_order": "none"}, "notes_on_the_results": {"notes": ["Part of Tl 6p lies far down, among the s bands, which pull its lower mark down to −15.0 eV, and can pull its centre too, which comes out at −4.63 eV, so neither is given as a value.", "Part of Ga 4p lies far down, among the s bands, which pull its lower mark down to −15.1 eV, and can pull its centre too, which comes out at −6.78 eV, so neither is given as a value.", "The remaining notes are on the crystal's structure and ground state.", "The crystal's relaxation moved far from the starting structure."]}, "run_times": {"this_property": ["Our DFT code, r²SCAN+rVV10 single point with density of states (12 atoms, 75 k-points, 600-point k-mesh for the density of states): 52 s on 16 vCPUs (Intel Xeon)."]}}